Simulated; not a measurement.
{"formula": "Bi4O7", "space_group": "P-1", "property": "shifts of the vibrations at Γ with pressure", "method": {"name": "harmonic modes at Γ, from force constants by perturbation theory in r²SCAN, in cells with 2% less and more volume, with the shape and atoms relaxed", "program": "The DFT code, with our own scripts for the modes and their slopes", "known_error": "In our tests on 14 insulators without moments, half of 62 measured slopes, all under 10 cm⁻¹ per GPa, were met within 0.4, and nine in ten within 1.1."}, "notes": ["A Grüneisen parameter is −d ln ν/d ln V, and a slope is that times the frequency over the bulk modulus, both at zero pressure and 0 K.", "In our tests, two codes' Grüneisen parameters differed by up to 0.15 for lines above 170 cm⁻¹, and mostly by up to 0.4 for those from 90 to 150, and none under 90 was compared. For a line near 90 cm⁻¹ that pressure softens fast, they were −5.9 and −4.4.", "Polar modes are taken at their transverse frequencies.", "The cell's angles change too, so the axes' changes needn't add up to the volume's.", "The vibrations are calculated without spin–orbit coupling, which can shift them with such heavy atoms.", "The remaining notes are on the crystal's structure and ground state.", "The gap in r²SCAN is typically 20 to 30% too narrow, by our tests."], "structure": {"cell": {"a": 6.768, "b": 7.008, "c": 7.817, "alpha": 72.69, "beta": 88.8, "gamma": 76.67}, "sites": [["Bi", "1a", 0, 0, 0], ["Bi", "1b", 0, 0, 0.5], ["Bi", "2i", 0.2631, 0.4889, 0.3807], ["Bi", "2i", 0.2739, 0.5193, 0.875], ["Bi", "2i", 0.4837, 0.0065, 0.7586], ["O", "2i", 0.1113, 0.9113, 0.7733], ["O", "2i", 0.1017, 0.6817, 0.535], ["O", "2i", 0.1063, 0.6836, 0.1304], ["O", "2i", 0.2861, 0.0463, 0.4372], ["O", "2i", 0.2844, 0.068, 0.0234], ["O", "2i", 0.4758, 0.3759, 0.6907], ["O", "2i", 0.4739, 0.3387, 0.132]], "relaxed_in": "r²SCAN", "starting_structure": "a measured one from the Crystallography Open Database"}, "values": {"highest_mode_slope_cm-1_per_GPa": 5.9, "highest_mode_gruneisen_parameter": 0.7, "least_gruneisen_parameter_of_modes_from_50_cm-1": -0.15, "modes": [{"frequency_cm-1": 51, "symmetry": "Au", "allowed_in": "infrared", "gruneisen_parameter": 5.0, "slope_cm-1_per_GPa": 3.3, "kinetic_energy_and_motion": "Bi 92%"}, {"frequency_cm-1": 54, "symmetry": "Ag", "allowed_in": "Raman", "gruneisen_parameter": 0.4, "slope_cm-1_per_GPa": 0.3, "kinetic_energy_and_motion": "Bi 98%"}, {"frequency_cm-1": 54, "symmetry": "Ag", "allowed_in": "Raman", "gruneisen_parameter": 4.0, "slope_cm-1_per_GPa": 2.8, "kinetic_energy_and_motion": "Bi 87%"}, {"frequency_cm-1": 58, "symmetry": "Au", "allowed_in": "infrared", "gruneisen_parameter": 1.7, "slope_cm-1_per_GPa": 1.3, "kinetic_energy_and_motion": "Bi 89%"}, {"frequency_cm-1": 62, "symmetry": "Au", "allowed_in": "infrared", "gruneisen_parameter": 2.2, "slope_cm-1_per_GPa": 1.8, "kinetic_energy_and_motion": "Bi 89%"}, {"frequency_cm-1": 68, "symmetry": "Au", "allowed_in": "infrared", "gruneisen_parameter": 1.4, "slope_cm-1_per_GPa": 1.2, "kinetic_energy_and_motion": "Bi 93%"}, {"frequency_cm-1": 69, "symmetry": "Ag", "allowed_in": "Raman", "gruneisen_parameter": 2.1, "slope_cm-1_per_GPa": 1.9, "kinetic_energy_and_motion": "Bi 91%"}, {"frequency_cm-1": 79, "symmetry": "Ag", "allowed_in": "Raman", "gruneisen_parameter": 2.5, "slope_cm-1_per_GPa": 2.6, "kinetic_energy_and_motion": "Bi 82%, O 18%"}, {"frequency_cm-1": 83, "symmetry": "Au", "allowed_in": "infrared", "gruneisen_parameter": 0.2, "slope_cm-1_per_GPa": 0.2, "kinetic_energy_and_motion": "Bi 90%"}, {"frequency_cm-1": 87, "symmetry": "Ag", "allowed_in": "Raman", "gruneisen_parameter": 1.2, "slope_cm-1_per_GPa": 1.4, "kinetic_energy_and_motion": "Bi 95%"}, {"frequency_cm-1": 90, "symmetry": "Au", "allowed_in": "infrared", "gruneisen_parameter": 1.8, "slope_cm-1_per_GPa": 2.1, "kinetic_energy_and_motion": "Bi 74%, O 26%"}, {"frequency_cm-1": 105, "symmetry": "Ag", "allowed_in": "Raman", "gruneisen_parameter": 0.5, "slope_cm-1_per_GPa": 0.7, "kinetic_energy_and_motion": "Bi 97%"}, {"frequency_cm-1": 113, "symmetry": "Au", "allowed_in": "infrared", "gruneisen_parameter": 1.2, "slope_cm-1_per_GPa": 1.8, "kinetic_energy_and_motion": "Bi 73%, O 27%"}, {"frequency_cm-1": 116, "symmetry": "Au", "allowed_in": "infrared", "gruneisen_parameter": 1.2, "slope_cm-1_per_GPa": 1.8, "kinetic_energy_and_motion": "Bi 78%, O 22%"}, {"frequency_cm-1": 118, "symmetry": "Au", "allowed_in": "infrared", "gruneisen_parameter": 0.9, "slope_cm-1_per_GPa": 1.4, "kinetic_energy_and_motion": "Bi 68%, O 32%"}, {"frequency_cm-1": 120, "symmetry": "Ag", "allowed_in": "Raman", "gruneisen_parameter": 2.1, "slope_cm-1_per_GPa": 3.3, "kinetic_energy_and_motion": "Bi 68%, O 32%"}, {"frequency_cm-1": 126, "symmetry": "Ag", "allowed_in": "Raman", "gruneisen_parameter": 1.8, "slope_cm-1_per_GPa": 2.9, "kinetic_energy_and_motion": "Bi 58%, O 42%"}, {"frequency_cm-1": 129, "symmetry": "Au", "allowed_in": "infrared", "gruneisen_parameter": 0.0, "slope_cm-1_per_GPa": -0.1, "kinetic_energy_and_motion": "Bi 72%, O 28%"}, {"frequency_cm-1": 136, "symmetry": "Ag", "allowed_in": "Raman", "gruneisen_parameter": 1.3, "slope_cm-1_per_GPa": 2.3, "kinetic_energy_and_motion": "Bi 60%, O 40%"}, {"frequency_cm-1": 144, "symmetry": "Ag", "allowed_in": "Raman", "gruneisen_parameter": 1.2, "slope_cm-1_per_GPa": 2.4, "kinetic_energy_and_motion": "Bi 62%, O 38%"}, {"frequency_cm-1": 146, "symmetry": "Au", "allowed_in": "infrared", "gruneisen_parameter": 1.1, "slope_cm-1_per_GPa": 2.2, "kinetic_energy_and_motion": "Bi 65%, O 35%"}, {"frequency_cm-1": 157, "symmetry": "Au", "allowed_in": "infrared", "gruneisen_parameter": 0.2, "slope_cm-1_per_GPa": 0.5, "kinetic_energy_and_motion": "O 62%, Bi 38%"}, {"frequency_cm-1": 165, "symmetry": "Ag", "allowed_in": "Raman", "gruneisen_parameter": 0.6, "slope_cm-1_per_GPa": 1.2, "kinetic_energy_and_motion": "O 51%, Bi 49%"}, {"frequency_cm-1": 176, "symmetry": "Au", "allowed_in": "infrared", "gruneisen_parameter": 0.01, "slope_cm-1_per_GPa": 0.0, "kinetic_energy_and_motion": "Bi 53%, O 47%"}, {"frequency_cm-1": 187, "symmetry": "Au", "allowed_in": "infrared", "gruneisen_parameter": 0.32, "slope_cm-1_per_GPa": 0.8, "kinetic_energy_and_motion": "O 84%, Bi 16%"}, {"frequency_cm-1": 191, "symmetry": "Ag", "allowed_in": "Raman", "gruneisen_parameter": 0.0, "slope_cm-1_per_GPa": 0.0, "kinetic_energy_and_motion": "O 91%"}, {"frequency_cm-1": 193, "symmetry": "Au", "allowed_in": "infrared", "gruneisen_parameter": 0.58, "slope_cm-1_per_GPa": 1.5, "kinetic_energy_and_motion": "O 70%, Bi 30%"}, {"frequency_cm-1": 197, "symmetry": "Au", "allowed_in": "infrared", "gruneisen_parameter": 0.32, "slope_cm-1_per_GPa": 0.8, "kinetic_energy_and_motion": "Bi 51%, O 49%"}, {"frequency_cm-1": 219, "symmetry": "Ag", "allowed_in": "Raman", "gruneisen_parameter": 0.44, "slope_cm-1_per_GPa": 1.2, "kinetic_energy_and_motion": "O 93%"}, {"frequency_cm-1": 222, "symmetry": "Au", "allowed_in": "infrared", "gruneisen_parameter": 0.73, "slope_cm-1_per_GPa": 2.1, "kinetic_energy_and_motion": "O 79%, Bi 21%"}, {"frequency_cm-1": 225, "symmetry": "Ag", "allowed_in": "Raman", "gruneisen_parameter": 1.19, "slope_cm-1_per_GPa": 3.5, "kinetic_energy_and_motion": "O 96%"}, {"frequency_cm-1": 236, "symmetry": "Ag", "allowed_in": "Raman", "gruneisen_parameter": 0.49, "slope_cm-1_per_GPa": 1.5, "kinetic_energy_and_motion": "O 96%"}, {"frequency_cm-1": 246, "symmetry": "Au", "allowed_in": "infrared", "gruneisen_parameter": -0.1, "slope_cm-1_per_GPa": -0.3, "kinetic_energy_and_motion": "O 83%, Bi 17%"}, {"frequency_cm-1": 253, "symmetry": "Ag", "allowed_in": "Raman", "gruneisen_parameter": -0.15, "slope_cm-1_per_GPa": -0.5, "kinetic_energy_and_motion": "O 91%"}, {"frequency_cm-1": 255, "symmetry": "Au", "allowed_in": "infrared", "gruneisen_parameter": 0.35, "slope_cm-1_per_GPa": 1.2, "kinetic_energy_and_motion": "O 74%, Bi 26%"}, {"frequency_cm-1": 265, "symmetry": "Ag", "allowed_in": "Raman", "gruneisen_parameter": 0.15, "slope_cm-1_per_GPa": 0.5, "kinetic_energy_and_motion": "O 93%"}, {"frequency_cm-1": 273, "symmetry": "Au", "allowed_in": "infrared", "gruneisen_parameter": 0.38, "slope_cm-1_per_GPa": 1.3, "kinetic_energy_and_motion": "O 79%, Bi 21%"}, {"frequency_cm-1": 287, "symmetry": "Au", "allowed_in": "infrared", "gruneisen_parameter": 0.33, "slope_cm-1_per_GPa": 1.2, "kinetic_energy_and_motion": "O 93%"}, {"frequency_cm-1": 293, "symmetry": "Au", "allowed_in": "infrared", "gruneisen_parameter": 0.68, "slope_cm-1_per_GPa": 2.6, "kinetic_energy_and_motion": "O 83%, Bi 17%"}, {"frequency_cm-1": 296, "symmetry": "Ag", "allowed_in": "Raman", "gruneisen_parameter": 0.32, "slope_cm-1_per_GPa": 1.2, "kinetic_energy_and_motion": "O 99%"}, {"frequency_cm-1": 309, "symmetry": "Ag", "allowed_in": "Raman", "gruneisen_parameter": 0.35, "slope_cm-1_per_GPa": 1.4, "kinetic_energy_and_motion": "O 97%"}, {"frequency_cm-1": 314, "symmetry": "Au", "allowed_in": "infrared", "gruneisen_parameter": 0.71, "slope_cm-1_per_GPa": 2.9, "kinetic_energy_and_motion": "O 83%, Bi 17%"}, {"frequency_cm-1": 316, "symmetry": "Ag", "allowed_in": "Raman", "gruneisen_parameter": 0.1, "slope_cm-1_per_GPa": 0.4, "kinetic_energy_and_motion": "O 99%"}, {"frequency_cm-1": 331, "symmetry": "Au", "allowed_in": "infrared", "gruneisen_parameter": 0.46, "slope_cm-1_per_GPa": 2.0, "kinetic_energy_and_motion": "O 89%; stretches Bi–O"}, {"frequency_cm-1": 343, "symmetry": "Ag", "allowed_in": "Raman", "gruneisen_parameter": 1.16, "slope_cm-1_per_GPa": 5.2, "kinetic_energy_and_motion": "O 99%; stretches Bi–O"}, {"frequency_cm-1": 366, "symmetry": "Au", "allowed_in": "infrared", "gruneisen_parameter": 0.53, "slope_cm-1_per_GPa": 2.5, "kinetic_energy_and_motion": "O 99%"}, {"frequency_cm-1": 367, "symmetry": "Ag", "allowed_in": "Raman", "gruneisen_parameter": 0.53, "slope_cm-1_per_GPa": 2.5, "kinetic_energy_and_motion": "O 99%"}, {"frequency_cm-1": 392, "symmetry": "Au", "allowed_in": "infrared", "gruneisen_parameter": 0.45, "slope_cm-1_per_GPa": 2.3, "kinetic_energy_and_motion": "O 97%; stretches Bi–O"}, {"frequency_cm-1": 408, "symmetry": "Ag", "allowed_in": "Raman", "gruneisen_parameter": 0.91, "slope_cm-1_per_GPa": 4.9, "kinetic_energy_and_motion": "O 99%; stretches Bi–O"}, {"frequency_cm-1": 445, "symmetry": "Ag", "allowed_in": "Raman", "gruneisen_parameter": 0.03, "slope_cm-1_per_GPa": 0.2, "kinetic_energy_and_motion": "O 98%; stretches Bi–O"}, {"frequency_cm-1": 467, "symmetry": "Au", "allowed_in": "infrared", "gruneisen_parameter": 0.82, "slope_cm-1_per_GPa": 5.0, "kinetic_energy_and_motion": "O 97%; stretches Bi–O"}, {"frequency_cm-1": 491, "symmetry": "Ag", "allowed_in": "Raman", "gruneisen_parameter": 0.69, "slope_cm-1_per_GPa": 4.4, "kinetic_energy_and_motion": "O 100%; stretches Bi–O"}, {"frequency_cm-1": 497, "symmetry": "Ag", "allowed_in": "Raman", "gruneisen_parameter": 1.09, "slope_cm-1_per_GPa": 7.1, "kinetic_energy_and_motion": "O 100%; stretches Bi–O"}, {"frequency_cm-1": 497, "symmetry": "Au", "allowed_in": "infrared", "gruneisen_parameter": 0.16, "slope_cm-1_per_GPa": 1.1, "kinetic_energy_and_motion": "O 96%; stretches Bi–O"}, {"frequency_cm-1": 508, "symmetry": "Au", "allowed_in": "infrared", "gruneisen_parameter": 0.64, "slope_cm-1_per_GPa": 4.3, "kinetic_energy_and_motion": "O 96%; stretches Bi–O"}, {"frequency_cm-1": 531, "symmetry": "Ag", "allowed_in": "Raman", "gruneisen_parameter": 0.73, "slope_cm-1_per_GPa": 5.1, "kinetic_energy_and_motion": "O 99%; stretches Bi–O"}, {"frequency_cm-1": 540, "symmetry": "Au", "allowed_in": "infrared", "gruneisen_parameter": 0.6, "slope_cm-1_per_GPa": 4.2, "kinetic_energy_and_motion": "O 97%; stretches Bi–O"}, {"frequency_cm-1": 575, "symmetry": "Au", "allowed_in": "infrared", "gruneisen_parameter": 0.64, "slope_cm-1_per_GPa": 4.8, "kinetic_energy_and_motion": "O 97%; stretches Bi–O"}, {"frequency_cm-1": 584, "symmetry": "Au", "allowed_in": "infrared", "gruneisen_parameter": 0.48, "slope_cm-1_per_GPa": 3.6, "kinetic_energy_and_motion": "O 96%; stretches Bi–O"}, {"frequency_cm-1": 585, "symmetry": "Ag", "allowed_in": "Raman", "gruneisen_parameter": 0.42, "slope_cm-1_per_GPa": 3.2, "kinetic_energy_and_motion": "O 99%; stretches Bi–O"}, {"frequency_cm-1": 589, "symmetry": "Au", "allowed_in": "infrared", "gruneisen_parameter": 0.53, "slope_cm-1_per_GPa": 4.1, "kinetic_energy_and_motion": "O 97%; stretches Bi–O"}, {"frequency_cm-1": 629, "symmetry": "Ag", "allowed_in": "Raman", "gruneisen_parameter": 0.44, "slope_cm-1_per_GPa": 3.6, "kinetic_energy_and_motion": "O 99%; stretches Bi–O"}, {"frequency_cm-1": 649, "symmetry": "Ag", "allowed_in": "Raman", "gruneisen_parameter": 0.7, "slope_cm-1_per_GPa": 5.9, "kinetic_energy_and_motion": "O 99%; stretches Bi–O"}], "bulk_modulus_GPa": 76, "percent_change_of_axes_for_1_percent_of_volume": {"a": 0.37, "b": 0.5, "c": 0.17}}, "measured": ["Measured: bulk modulus 101 GPa (synchrotron powder XRD in a diamond anvil cell)."], "ground_state": {"method": "r²SCAN", "program": "dft", "energy_above_hull_meV_per_atom": 0, "magnetic_order": "none"}, "notes_on_the_results": {"notes": ["A separate calculation of its harmonic spectrum, by frozen waves, found no imaginary mode at its own wavevectors."]}, "run_times": {"this_property": ["r²SCAN relaxation in a fixed cell, 11 runs (22 atoms, 120 k-points): from 38 s (5 steps) to 66 s (9 steps) on 16 vCPUs (AMD EPYC), summing to 11 min.", "r²SCAN DFPT Γ-point phonons with their ground state, 3 runs (22 atoms, 48 k-points): 72 to 79 s each on 16 vCPUs (AMD EPYC), summing to 3.8 min.", "Together these used 3.8 vCPU-hours."]}}